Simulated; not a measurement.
{"film": "NiSi", "face": "NiSi(010)", "precursor": "NiCl2", "co_reactants": ["SiH4"], "about": "A calculated cycle of thermal atomic layer deposition (ALD), in growth on one face of the film itself, so it says nothing of nucleation on another material. Its values are calculated, and use a measurement only where they say so. The precursor and the process may never have been tried, and volatility wasn't calculated. * marks an adsorbed species, (g) a gas and (s) a solid. Formulas show which atoms are joined, and no multiple bonds.", "caveat": "In rev-vdW-DF2's tests of this slab with Cl, CO and an adatom, a finer k-mesh than the energies' moved an energy of adsorption by up to 0.01 eV (0.9%), a wider cell (where the site was the same) by 0.05 eV (3.9%), and more held layers by 0.03 eV (2.3%), where the percentages are of those energies' mean size. Large adsorbates in the wide cell also shift the top atoms sideways, by up to 0.5 Å, which those tests don't cover. ", "series": ["Thermal ALD on NiSi(010) with SiH4, in which the metal's precursor changes", "Thermal ALD on NiSi(010) from NiCl2, in which the co-reactant changes", "Thermal ALD from NiCl2 and SiH4, in which the film or its face changes"], "conditions": "NiCl2 at 10 Pa for 2 s, then SiH4 at 100 Pa for 10 s, each followed by 5 s in vacuum. Single NiCl2 units are in equilibrium with larger molecules, which are taken to land as such units with no barrier.", "method": {"slab": "The slab was cut from the crystal at rev-vdW-DF2's lattice (a = 5.156, b = 3.364, c = 5.600 Å), and is 6.7 Å thick, with its lowest 40% of atoms held and Ni and Si outermost. In rev-vdW-DF2 its surface energy is 16% above that of the lowest face that was tried, (111), at chemical potentials midway between those of the film's equilibria with its two neighbouring solids.", "dft": "Plane-wave PAW DFT in our DFT code. Each adsorbed fragment and each step was calculated alone on a slab about 11 to 14 Å wide. Learned potentials proposed poses and paths, and rev-vdW-DF2 gave the structures and the adsorbates' harmonic vibrations. r²SCAN+rVV10, optB88-vdW and RPBE are single points on those. optB88-vdW is close kin to rev-vdW-DF2, so their agreement shows little. RPBE has no dispersion, and can leave a molecule unbound on those structures, which acts as a false barrier to its landing, so its kinetics means little for bulky precursors.", "network": "The steps were listed by rule: the loss of each ligand, the scissions of small fragments, chosen transfers of H and of ligands, and the ways to volatile products. A step outside that list may be faster. A metal complex or silane that any of our cycles doses is taken only in the pose in which it lands, even where a step makes it on the face. Some have a form that is lower by 0.2 to about 2 eV, so such a step can be far too slow.", "rates": "Harmonic transition-state theory, on the adsorbates' own modes less a saddle's lowest, with those under 50 cm⁻¹ raised to that, and ideal gases with their full entropy. There's no tunnelling, and equivalent paths count once. Diffusion and a molecule's landing in its adsorbed state are assumed to have no barrier. An atom joins or leaves a solid, with no barrier, as a bare adatom. On a flat face a lone one usually lies well above the solid, so the last ligand may leave more easily at a real step or island. A metal atom can also do so with one of the face's O, as at a kink, and in a further run with one halogen. Either can give etching, which may or may not be real. Where DFT's layers of a compound film's own elements, or of Al or Zn, gather into islands, atoms also pass straight between those and the solids, which can speed etching as well as growth, though a step's values are a lone adatom's. Other atoms first have to leave theirs.", "simulation": "Our own mean-field rate equations, with 15 sites a nm² and nothing fitted to measurements, ran from the clean face for up to 100 cycles. Residues can go on building up for thousands, so even a growth that isn't marked as still changing may later fall, or stop. By-products never return, one with a metal, Si or B but no C or H leaves no faster than its vapour pressure in that functional allows (where it isn't also a reactant, and the calculated solids and 100 Pa of O2 can make it up; RPBE's is often many powers of ten above the others', and can give false etching), and the face keeps its structure. In a cycle, residues stay on top and block the face, and a solid that their chemical potentials favour is only noted. The precursor was also run by itself, on the steps that all its cycles on this face share, and once more with its metal's carbides, nitrides, oxides and phosphides free to grow and one atomic layer of the film within reach. Any carbon of its own can also become graphite, with no barrier, in a third such run, and in no other. In those three its own O, and its N except on a nitride, are crowded as its other fragments are. No other solid has a surface of its own, so the model can miss the growth of an oxide that ends a real window. The cycles ended sooner only where they repeated exactly, or were very slow to integrate. Any others are marked as still changing if their deposit varied by over 5% plus 0.005 atoms a nm² in the last 30, unless they swing. A swing's mean can depend on the time steps. The metal and each calculated compound of the film's two elements can grow, with no barrier to nucleation or to mixing, though a bare metal atom reaches a compound only through its pure solid, and one atomic layer of the earlier film can react in each cycle, or in the whole of a reactant's run by itself. Many windows rest on that depth. Si or B that nothing takes up stays adsorbed, so its dose limits itself by assumption. Bare foreign adatoms that are under 1e-20 a site name no solid, unless the face also holds islands of them, or bare carbon chains.", "crowding": "A fragment's binding weakens as in DFT's layers of it, or of one with the same two or more atoms other than H, and steeply beyond the densest, which a small cell can make too sharp for a large ligand. Any other, and NH3, is raised by the layer's spreading pressure times its van der Waals footprint, and if it's volatile by at most its binding. Any attraction in DFT's layers is left out, unless single atoms gather into islands. A gas with a calculated vapour pressure counts as volatile above 1e-4 Pa, a sharp switch that can itself start or stop the growth. Only this cycle's own layers lend their curves, so another cycle on this face may crowd the same fragment differently. A molecule that may lie on top of the layer takes almost no room, so one that evaporates slowly can pile up past a layer. A metal complex's saddle is raised as its reactants are, and any other by the mean of its two sides. There are no hydrogen bonds between unlike species, so NH3 and H2O are hindered too much. In 5678 of our rev-vdW-DF2 calculations of a fragment or a saddle in a layer of another, made after this rule was chosen, the mean rise was 0.52 eV, and 0.80 eV by this rule, whose mean error was 0.50 eV (77% of the rises' mean size). 40% of those layers were of O, CO, Cl or F, and 75% on pure metals. A full layer can jam, since a step's products need their whole size in it, which can give a false lack of growth. Growth can be very sensitive to those sizes: making one residue 7% smaller cut one cycle's a hundredfold, and giving fragments that differ only in H their own sizes, in place of one, moved some onsets by over 200 K, in several functionals alike. The model also assumes that H crowds only H, that bare metal atoms crowd only each other, that a co-reactant's own O, N, halogen, Si, B, Al or Zn species crowd only each other (but for O beside a halide or oxide precursor), and that all the rest crowd each other. In DFT's layers those groups do crowd each other. The assumption stands in for a real layer's defects and for reactions on top of it, so the groups' amounts can add up to more than a real face holds. One further run has a single group."}, "checks_against_measurements": ["This model missed our pass mark against published processes (70% of each outcome right, and temperatures within 50 K, better than guessing their median and 75% in order). So did an earlier version, whose cases guided its changes. It ran at its own doses, on flat faces, and is fitted to no case, but wasn't built blind to any. Growth counted, self-limited or not, at any temperature that the paper tried, unless one foreign solid stayed favoured. The figures are rev-vdW-DF2's. Its new cases are too few for a pass. Of 6 processes that grew the metal, it grew it in 3, but all of those are just old cases with one more dose. In 6 that grew an oxide or a nitride, it grew no metal, but nothing else either. For 7 precursors, its temperatures of decomposition were a mean 219 K from the published ones (42% of the absolute temperature; +162 K with its sign), or 120 K (23%; +40 K) if their carbon can become graphite, against 85 K for guessing their median. Many of the published ones are only upper bounds, and one is disputed. On the old cases, which are no test of the changes, it grew the metal in 19 of the 24 that did (RPBE in 4, and rev-vdW-DF2 in 2 if every adsorbate crowds every other), and wrongly in 3 of the 11 that didn't. It was off by 78 K (16%; +58 K) in 18 lowest reported temperatures of growth, against 47 K for guessing, and by 267 K (50%; +255 K) in 8 of decomposition, or 126 K (24%; +37 K) with graphite, against 86 K. Temperatures outside 50 to 650 °C count as those ends, and without graphite 9 of the 15 precursors didn't decompose below 650 °C. Most of the processes that grew the metal burn the ligands of Ru, Rh or Ir, and none confirms the model's growth from a chloride, or of a silicide or an aluminide.", "The model also missed our pass mark on published processes for Co, Cu, Ni, Pt, W and four nitrides, with no silicide or aluminide among them. They were listed beforehand, but the model was then changed after runs on closely related cycles, and a few weren't calculated. In rev-vdW-DF2 it grew the metal in 13 of 15 that did (7 if every adsorbate crowds every other, and 4 in RPBE), though two of those were only a Cu precursor's own decomposition. The count stayed at 13 until more of nitrogen's steps were added, which made it 14, but that came after these results had been seen, so the gain is no test. It grew the metal in just 2 of 12 more that had been set aside as poorer tests. It grew a conducting nitride in 2 of 10 that did, and only from 450 °C. Of 28 that gave an oxide, another nitride or nothing, it wrongly grew the conductor in 11 (4 with that crowding), and nothing in 14. With O₂ or O₃ as the only co-reactant, all 12 processes of Co, Cu, Ni and W really gave oxides, but it gave the metal in 7. It was off by a mean 122 K (23% of the absolute temperature; +89 K with its sign) in 11 lowest reported temperatures of growth, most of all on the nitrides, against 79 K for guessing their median. In 11 temperatures of decomposition, many only bounds and none on Cu or Ni, it was off by 264 K (51%; +264 K), or 135 K (26%; +84 K) with graphite, against 66 K. Those figures count as 650 °C the 2 that didn't grow below that, and the 7 that didn't decompose (1 with graphite).", "Against the tabulated enthalpies of 26 whole reactions of 12 precursors (halides, carbonyls and RuO₄), for each molecule of precursor, the mean absolute error was 1.57 eV (47% of the mean size) in rev-vdW-DF2, 1.59 (47%) in r²SCAN+rVV10, 1.94 (57%) in optB88-vdW and 1.76 (52%) in RPBE. Every one was too far uphill in every method, so the methods' spread doesn't show this error. VASP repeated three of them in all but RPBE, and was a further 0.05 to 0.36 eV uphill (2% to 13% of the error). In rev-vdW-DF2, 93 differences between them of over 0.3 eV (5.1 on average) were 15% off, and 95% had the right sign. So rev-vdW-DF2 missed our pass mark (0.5 eV and 15%). For 3 that burn two precursors' ligands, the mean absolute error was 5.53 eV (8.9% of the mean size) in rev-vdW-DF2, 4.46 (7.1%) in r²SCAN+rVV10, 5.67 (9.1%) in optB88-vdW and 4.88 (7.8%) in RPBE. So rev-vdW-DF2 missed our pass mark (the same).", "Against 15 barriers of small molecules on Ru, Rh, Ir and NiAl, derived from measurements (three are those of functionals that match molecular beams, one of them RPBE), the mean absolute error was 0.41 eV (46% of the mean size) in rev-vdW-DF2, 0.50 (55%) in r²SCAN+rVV10, 0.35 (39%) in optB88-vdW and 0.16 (18%) in RPBE. On average rev-vdW-DF2 put the 7 from the gas 0.56 eV (77%) too low, the 5 splittings on the surface 0.29 eV (31%) too low and the 3 recombinations 0.28 eV (22%) too high. In rev-vdW-DF2, 29 differences between them of over 0.2 eV (0.87 on average) were 58% off, and 86% had the right sign. So rev-vdW-DF2 missed our pass mark (0.2 eV and 25%, with differences under 50% off and 85% right in sign). RPBE met it. Trends between faces are barely tested. No measured case had a halogen, a precursor or a large ligand, or was on Mo or a silicide.", "Against 9 binding energies of H, O and small molecules on Ru, Rh and Ir, derived from measurements, the mean absolute error was 0.33 eV (29% of the mean size) in rev-vdW-DF2, 0.49 (43%) in r²SCAN+rVV10, 0.33 (29%) in optB88-vdW and 0.29 (25%) in RPBE. In rev-vdW-DF2, all of them were too strong. RPBE's error is mostly that of NH₃ and two alkanes, which it binds too weakly or not at all. In rev-vdW-DF2, 7 differences between them of over 0.2 eV (0.61 on average) were 25% off, and 100% had the right sign. So rev-vdW-DF2 missed our pass mark (0.2 eV and 25%, with differences under 50% off and 85% right in sign). Trends between faces are barely tested. No measured case had a halogen, a precursor or a large ligand, or was on Mo or a compound."], "this_network": {"fragments": 23, "steps": {"with a saddle": 28, "with no saddle on their lowest proposed path": 1, "with an estimated top": 1, "dropped, since a fragment of theirs falls apart by itself": 1}, "layers": 7}, "how_steps_are_given": "Each functional's list is the reaction energy and the barrier (electronic, in eV), and log10 of the rate constant per second at 200, 300 and 400 °C. All are for the bare face, and count from reactants that lie apart, so crowding changes them. A rate is the constant times each reactant's coverage, and a landing's is for one site at its dose's pressure. The bonds and the prefactor are rev-vdW-DF2's, and the prefactor goes with the electronic barrier at 300 °C. The lists of fastest steps rank only scissions, chosen transfers and desorption, and not additions or most other reverse steps, which may be faster.", "cycle": {"simulation": "rev-vdW-DF2's at 150 °C", "outcome": "self-limited growth, off the film's composition; a dose converts or removes nearly all of the main solid within reach, so the amounts may depend on that assumed depth", "its last cycle's balance for each Ni atom, to two figures, without traces but with side reactions, which an endless supply of gas can make huge": "0.48 [NiCl2]2(g) + 2.6 SiH4(g) → NiSi2(s) + 0.35 SiCl4(g) + 0.22 SiCl2(g) + 0.052 SiH3Cl(g) + 5.2 H2(g)", "doubt": "On a real face they may stay, or react in another way.", "route": "One closed route along that cycle's net flows, for one unit of NiSi2. Others run beside it, so its net reaction needn't be the balance.", "net": {"reaction": "1/2 [NiCl2]2(g) + 5/2 SiH4(g) → NiSi2(s) + 1/2 SiCl4(g) + 5 H2(g)", "electronic energy, and free energy at 200, 300 and 400 °C with each gas at 1 bar, in eV": {"rev-vdW-DF2": [-3.9, -4.98, -5.17, -5.38], "r²SCAN+rVV10": [-3.61, -4.69, -4.88, -5.09], "optB88-vdW": [-3.49, -4.57, -4.76, -4.97], "RPBE": [-2.96, -4.04, -4.23, -4.44]}, "agreement": "The functionals agree on the sign at 300 °C, where they differ by up to 0.94 eV, or 20% of its mean size.", "by_other_methods": {"about": "Enthalpy at 298 K, partly from measurement. The gases and the solid's free atoms are in each method, in Gaussians, with rev-vdW-DF2's vibrations. The atoms condense by their elements' measured enthalpies of sublimation (CRC Handbook, 2000), and a compound forms from its elements in rev-vdW-DF2. It has no spin–orbit coupling, whose lowering of a heavy atom would put deposition further downhill. No rate or simulation uses it. Against the tabulated enthalpies of 12 reductions of gaseous halides and oxides by H₂, the mean absolute error was 0.46 eV (20% of the mean size) in ωB97M-V, 0.55 (23%) in ωB97M(2) and 0.35 (15%) in CCSD(T). So ωB97M-V missed our pass mark (0.5 eV and 15%). On the 26 reactions by which the slabs' methods were checked, the mean absolute error was 0.72 eV (21% of the mean size) in ωB97M-V, 0.85 (25%) in ωB97M(2) and 0.32 (9.4%) in CCSD(T). On the 3 that burn ligands, the mean absolute error was 1.68 eV (2.7% of the mean size) in ωB97M-V, 1.68 (2.7%) in ωB97M(2) and 0.32 (2.1%) in CCSD(T) (on the 1 that gave a value). No scored case had Rh or Ir. The double hybrid ωB97M(2) can break down on Ni and Co complexes: it gives 4.0 eV for Ni(CO)4 → Ni + 4 CO, over twice CCSD(T)'s 1.9. No scored case had Co.", "enthalpy_at_25_°C_eV": {"ωB97M-V": -3.52, "ωB97M(2)": -3.35}}}, "doses": [{"dose": "NiCl2", "sum": "1/2 [NiCl2]2(g) + 1/2 Si* → Ni* + 1/2 SiCl4(g)", "steps": [{"step": "[NiCl2]2(g) → 2 NiCl2*", "times": "1/2", "rev-vdW-DF2": [-6.62, 0.0, 3.5, 2.4, 1.1], "r²SCAN+rVV10": [0.0], "optB88-vdW": [-6.36, 0.0, 3.4, 2.2, 0.9], "RPBE": [-4.71, 0.0, 0.0, -1.1, -2.0]}, {"step": "NiCl2* → NiCl* + Cl*", "rev-vdW-DF2": [-0.52, 0.02, 12.1, 12.1, 12.2], "r²SCAN+rVV10": [-0.62, 0.05, 11.7, 11.8, 11.9], "optB88-vdW": [-0.56, 0.0, 12.4, 12.4, 12.4], "RPBE": [-0.51, 0.02, 12.0, 12.1, 12.1], "bonds_at_the_saddle": "Ni–Cl 2.88 Å", "log10_prefactor": 12.3}, {"step": "NiCl* → Ni* + Cl*", "rev-vdW-DF2": [-0.16, 0.11, 11.3, 11.5, 11.7], "r²SCAN+rVV10": [-0.2, 0.12, 11.2, 11.4, 11.6], "optB88-vdW": [-0.16, 0.14, 11.0, 11.3, 11.4], "RPBE": [-0.18, 0.14, 11.0, 11.2, 11.4], "bonds_at_the_saddle": "Ni–Cl 2.29 Å", "log10_prefactor": 12.5}, {"step": "Cl* + Si* → SiCl*", "times": "1/2", "rev-vdW-DF2": [-0.02, 0.46, 7.5, 8.4, 9.0], "r²SCAN+rVV10": [0.08, 0.62, 5.8, 7.0, 7.8], "optB88-vdW": [-0.05, 0.42, 7.9, 8.7, 9.3], "RPBE": [-0.17, 0.45, 7.6, 8.5, 9.1], "bonds_at_the_saddle": "Si–Cl 2.17 Å", "log10_prefactor": 12.4}, {"step": "SiCl* + Cl* → SiCl2*", "times": "1/2", "rev-vdW-DF2": [0.75, 4.2, 5.6, 6.6], "r²SCAN+rVV10": [0.32, 0.84, 3.2, 4.8, 5.9], "optB88-vdW": [0.3, 0.71, 4.6, 6.0, 6.9], "RPBE": [0.4, 0.84, 3.3, 4.9, 5.9], "bonds_at_the_saddle": "Si–Cl 2.30 Å", "log10_prefactor": 12.2}, {"step": "SiCl2* + Cl* → SiCl3*", "times": "1/2", "rev-vdW-DF2": [0.71, 0.81, 3.4, 4.9, 6.0], "r²SCAN+rVV10": [0.87, 0.99, 1.6, 3.4, 4.7], "optB88-vdW": [0.66, 0.83, 3.3, 4.8, 5.9], "RPBE": [0.67, 0.98, 1.7, 3.5, 4.8], "bonds_at_the_saddle": "Si–Cl 2.67 Å", "log10_prefactor": 12.1}, {"step": "SiCl3* + Cl* → SiCl4*", "times": "1/2", "rev-vdW-DF2": [1.26, 1.73, -6.0, -2.8, -0.6], "r²SCAN+rVV10": [1.45, 1.96, -8.6, -4.9, -2.3], "optB88-vdW": [1.21, 1.71, -5.9, -0.5], "RPBE": [0.81, 1.63, -5.0, -2.0, 0.1], "bonds_at_the_saddle": "Si–Cl 2.15 Å", "log10_prefactor": 12.4}, {"step": "SiCl4* → SiCl4(g)", "times": "1/2", "rev-vdW-DF2": [0.39, 0.39, 12.1, 12.6, 13.0], "r²SCAN+rVV10": [0.46, 0.46, 11.4, 12.1, 12.5], "optB88-vdW": [0.5, 0.5, 10.9, 11.6, 12.1], "RPBE": [-0.28, 0.0, 13.0, 13.1, 13.1], "log10_prefactor": 16.1}]}, {"dose": "SiH4", "sum": "Ni* + 5/2 SiH4(g) → NiSi2(s) + 5 H2(g) + 1/2 Si*", "steps": [{"step": "SiH4(g) → SiH4*", "times": "5/2", "rev-vdW-DF2": [-0.81, 0.0, 5.2, 5.1, 5.1], "r²SCAN+rVV10": [-0.99, 0.0, 5.2, 5.1, 5.1], "optB88-vdW": [-0.69, 0.0, 5.2, 5.1, 5.1], "RPBE": [-0.23, 0.0, 4.2, 3.9, 3.8]}, {"step": "SiH4* → SiH3* + H*", "times": "5/2", "rev-vdW-DF2": [-0.53, 0.13, 12.1, 12.3, 12.4], "r²SCAN+rVV10": [-0.65, 0.18, 11.6, 11.9, 12.1], "optB88-vdW": [-0.56, 0.14, 12.0, 12.2, 12.4], "RPBE": [-0.51, 0.16, 11.8, 12.0, 12.2], "bonds_at_the_saddle": "Si–H 2.22 Å", "log10_prefactor": 13.5}, {"step": "SiH3* → SiH2* + H*", "times": "5/2", "rev-vdW-DF2": [-0.71, 8.7, 9.4, 9.8], "r²SCAN+rVV10": [-0.95, 0.38, 9.1, 9.7, 10.1], "optB88-vdW": [-0.67, 0.48, 8.0, 8.8, 9.3], "RPBE": [-0.66, 0.47, 8.0, 8.8, 9.4], "bonds_at_the_saddle": "Si–H 2.10 Å", "log10_prefactor": 13.0}, {"step": "SiH2* → SiH* + H*", "times": "5/2", "rev-vdW-DF2": [-0.16, 0.15, 11.5, 11.7, 11.9], "r²SCAN+rVV10": [-0.13, 0.18, 11.1, 11.4, 11.6], "optB88-vdW": [-0.15, 0.17, 11.3, 11.5, 11.7], "RPBE": [-0.17, 0.16, 11.4, 11.6, 11.8], "bonds_at_the_saddle": "Si–H 1.89 Å", "log10_prefactor": 13.0}, {"step": "SiH* → Si* + H*", "times": "5/2", "rev-vdW-DF2": [-0.1, 0.12, 11.7, 11.8, 12.0], "r²SCAN+rVV10": [-0.2, 0.1, 11.9, 12.0, 12.1], "optB88-vdW": [-0.05, 0.16, 11.3, 11.5, 11.7], "RPBE": [-0.04, 0.22, 10.6, 10.9, 11.2], "bonds_at_the_saddle": "Si–H 1.96 Å", "log10_prefactor": 12.9}, {"step": "2 H* → H2*", "times": "5", "rev-vdW-DF2": [0.8, 1.15, 1.7, 3.8, 5.2], "r²SCAN+rVV10": [1.01, 1.35, -0.4, 2.0, 3.7], "optB88-vdW": [0.84, 1.24, 0.8, 3.0, 4.6], "RPBE": [0.77, 1.17, 1.5, 5.1], "bonds_at_the_saddle": "H–H 1.38 Å", "log10_prefactor": 13.9}, {"step": "H2* → H2(g)", "times": "5", "rev-vdW-DF2": [0.1, 0.1, 13.0, 13.1, 13.1], "r²SCAN+rVV10": [0.2, 0.2, 13.0, 13.1, 13.1], "optB88-vdW": [0.05, 0.05, 13.0, 13.1, 13.1], "RPBE": [-0.11, 0.0, 13.0, 13.1, 13.1], "log10_prefactor": 13.9}, {"step": "Ni* → Ni(s)", "reaction_energy_eV": {"rev-vdW-DF2": 0.43, "r²SCAN+rVV10": 0.46, "optB88-vdW": 0.39, "RPBE": 0.47}}, {"step": "1/2 Ni(s) + Si* → 1/2 NiSi2(s)", "times": "2", "reaction_energy_eV": {"rev-vdW-DF2": -0.22, "r²SCAN+rVV10": -0.22, "optB88-vdW": -0.22, "RPBE": -0.21}}]}]}, "competing_reactions": {"fastest_steps_of_each_reactant_and_ligand": {"NiCl2*": [{"step": "NiCl2* → NiCl* + Cl*", "values": "as above"}, {"step": "NiCl2* + Si* → NiCl* + SiCl*", "rev-vdW-DF2": [-0.54, 9.0, 9.6, 10.1], "r²SCAN+rVV10": [-0.54, 0.46, 7.7, 8.6, 9.2], "optB88-vdW": [-0.62, 0.25, 10.0, 10.4, 10.8], "RPBE": [-0.69, 0.33, 9.1, 9.8, 10.2], "bonds_at_the_saddle": "Ni–Cl 2.21 Å, Cl–Si 2.74 Å", "log10_prefactor": 12.6}, {"step": "NiCl2* + SiH3* → NiCl* + SiH3Cl*", "rev-vdW-DF2": [-0.02, 0.38, 8.1, 8.7, 9.2], "r²SCAN+rVV10": [-0.02, 8.5, 9.0, 9.4], "optB88-vdW": [-0.01, 0.42, 7.7, 8.4, 8.9], "RPBE": [-0.04, 0.48, 7.0, 7.9, 8.4], "bonds_at_the_saddle": "Ni–Cl 3.27 Å, Cl–Si 2.43 Å", "log10_prefactor": 12.1}, {"step": "NiCl2* → NiCl2(g)", "rev-vdW-DF2": [3.85, 3.85, -23.1, -16.1, -11.3], "r²SCAN+rVV10": [3.72, 3.72, -21.8, -15.0, -10.3], "optB88-vdW": [3.7, 3.7, -21.6, -14.9, -10.2], "RPBE": [2.68, 2.68, -10.8, -5.9, -2.5], "log10_prefactor": 17.7}], "SiH4*": [{"step": "SiH4* → SiH3* + H*", "values": "as above"}, {"step": "SiH4* → SiH4(g)", "rev-vdW-DF2": [0.81, 0.81, 7.8, 9.2, 10.1], "r²SCAN+rVV10": [0.99, 0.99, 5.8, 7.6, 8.8], "optB88-vdW": [0.69, 0.69, 9.0, 10.2, 11.0], "RPBE": [0.23, 0.23, 13.0, 13.1, 13.1], "log10_prefactor": 16.2}, {"step": "SiH4* + Cl* → SiH3* + HCl*", "rev-vdW-DF2": [1.03, 1.17, 1.2, 3.4, 4.9], "r²SCAN+rVV10": [1.17, 1.37, -0.9, 1.6, 3.4], "optB88-vdW": [1.02, 1.21, 0.8, 3.0, 4.6], "RPBE": [0.93, 1.2, 0.9, 3.1, 4.7], "bonds_at_the_saddle": "Si–H 2.77 Å, H–Cl 1.36 Å", "log10_prefactor": 13.6}]}, "the_precursor_alone": {"about": "One dose and purge of the precursor on the clean face at 400 °C, in rev-vdW-DF2's simulation.", "gases_given_off_less_taken_up_per_nm2": {"NiCl2(g)": -33, "Cl2(g)": 16, "SiCl4(g)": 7.5, "[NiCl2]2(g)": -0.13, "SiCl2(g)": 0.014}, "left_on_each_nm2": {"Ni*": 7.0, "Cl*": 0.9, "NiCl2*": 0.52}, "doubt": "For its gases to leave at 400 °C, the model's crowding has to weaken their binding: Cl2's by at least 2.2 eV. On a real face they may stay, or react in another way.", "one_of_its_routes": "NiCl2(g) → Ni(s) + Cl2(g)", "steps": [{"step": "NiCl2(g) → NiCl2*", "rev-vdW-DF2": [-3.85, 0.0, 3.4, 3.8, 3.8], "r²SCAN+rVV10": [-3.72, 0.0, 3.2, 3.8, 3.8], "optB88-vdW": [-3.7, 0.0, 3.5, 3.8, 3.8], "RPBE": [-2.68, 0.0, 3.9, 3.8, 3.8]}, {"step": "NiCl2* → NiCl* + Cl*", "values": "as above"}, {"step": "NiCl* → Ni* + Cl*", "values": "as above"}, {"step": "2 Cl* → Cl2(g)", "note": "No minimum was found for Cl2*, whose pieces stand for it.", "rev-vdW-DF2": [4.39, 4.39, -31.0, -23.0, -17.4], "r²SCAN+rVV10": [4.93, 4.93, -36.7, -27.7, -21.4], "optB88-vdW": [4.44, 4.44, -31.5, -23.4, -17.7], "RPBE": [3.76, 3.76, -24.2, -17.4, -12.6], "log10_prefactor": 15.7}, {"step": "Ni* → Ni(s)", "values": "as above"}]}, "by_thermodynamics": {"about": "Each reactant's most favourable overall reaction by itself or with the film, whatever its rate, among the calculated solids and this network's gases, by rev-vdW-DF2's free energy at 300 °C.", "NiCl2": {"reaction": "2 NiSi(s) + NiCl2(g) → 3/2 Ni2Si(s) + 1/2 SiCl4(g)", "electronic energy, and free energy at 200, 300 and 400 °C with each gas at 1 bar, in eV": {"rev-vdW-DF2": [-3.32, -2.82, -2.72, -2.62], "r²SCAN+rVV10": [-3.12, -2.62, -2.52, -2.42], "optB88-vdW": [-3.21, -2.71, -2.61, -2.51], "RPBE": [-2.79, -2.29, -2.2, -2.1]}, "agreement": "The functionals agree on the sign at 300 °C, where they differ by up to 0.52 eV, or 21% of its mean size."}, "SiH4": {"reaction": "NiSi(s) + SiH4(g) → NiSi2(s) + 2 H2(g)", "electronic energy, and free energy at 200, 300 and 400 °C with each gas at 1 bar, in eV": {"rev-vdW-DF2": [-0.23, -0.75, -0.85, -0.95], "r²SCAN+rVV10": [-0.29, -0.81, -0.91, -1.01], "optB88-vdW": [-0.08, -0.61, -0.7, -0.8], "RPBE": [-0.02, -0.54, -0.64, -0.74]}, "agreement": "The functionals agree on the sign at 300 °C, where they differ by up to 0.27 eV, or 35% of its mean size."}}, "decomposition_in_the_gas": {"method": "Single points in Gaussian bases in our DFT code, on PBE0-D3(BJ) structures, for the single steps that a search with the learned potential OrbMol-v2 found likeliest. Saddles have transition-state theory's rates, and bonds that break without one a ceiling, from rejoining at every collision. The rates are for 10 Pa of the vapour in 100 Pa of N2, and are forward ones alone, so less is lost where the products rejoin. Surfaces, chains and routes of several steps aren't counted, and can be far faster. Against 5 measured rates of silanes' and aluminium alkyls' eliminations at high pressure, the rates were off by a mean factor of 18.1 in ωB97M-V, 19.8 in PBE0-D3(BJ) and 86.0 in r²SCAN-D4. As free-energy barriers, in ωB97M-V, 8 differences between them of over 0.2 eV (0.68 on average) were 29% off, and 100% had the right sign. So ωB97M-V missed our pass mark (tenfold, with differences under 50% off and 85% right in sign). No transition metal's rate was checked, nor the slowing at low pressure. These rates aren't in the simulation.", "NiCl2": {"fastest_at_400_°C": "NiCl2 → NiCl + Cl", "doubts": ["These are the rates of the route through single NiCl2 alone, and neither the vapour's rate nor a ceiling on it: at 300 °C it's mostly oligomers, which may decompose far faster by themselves."], "log10 of the calculated channels' forward rate per second at 200, 300 and 400 °C": {"ωB97M-V": [-29.8, -21.9, -16.8], "PBE0-D3(BJ)": [-31.4, -23.2, -17.9], "r²SCAN-D4": [-35.1, -26.2, -20.6], "ωB97M(2)": [-28.6, -20.9, -16.0], "CCSD(T)": [-32.5, -24.1, -18.7]}, "notes_on_the_results": {"doubts": ["The splitting of Ni2Cl4 isn't counted as decomposition. In ωB97M-V, under 0.1% of the formula units in 10 Pa are single NiCl2 at 100 °C, and 96.7% at 400 °C. The total lacks their reactions with each other, and the oligomers' own channels."]}}, "SiH4": {"fastest_at_400_°C": "SiH4 → SiH2 + H2", "doubts": ["This molecule is one of the check's. At 837 °C and high pressure, ωB97M-V's rate for single molecules is 7.4 times too slow."], "log10 of the calculated channels' forward rate per second at 200, 300 and 400 °C": {"ωB97M-V": [-13.9, -9.4, -6.3], "PBE0-D3(BJ)": [-14.8, -10.2, -6.9], "r²SCAN-D4": [-15.2, -10.5, -7.2], "ωB97M(2)": [-14.9, -10.2, -7.0], "CCSD(T)": [-14.4, -9.8, -6.7]}}}}, "simulated_growth": {"about": "Simulated every 25 °C. Growth is the metal's atoms a nm² in the last cycle, and counts from 0.15. It's unlimited, as in chemical vapour deposition, if it's over 30 or if a dose of the precursor by itself still deposits over a quarter as much after 200 to 1,900 s of it, on the shared steps, which lack any traps or routes that this cycle's add. That deposit may then still be changing, by tenfold or more. What one reactant deposits otherwise is named at about that share, and etching is a net loss of the metal. Such rates assume an endless supply of gas. Self-limited growth needn't be saturated, since the cycle may clear the residues that stop a reactant by itself. A window is where growth is self-limited, the metal's share of the deposit is within 9 at.% of the film's, the precursor doesn't go on depositing with its residues, and no foreign solid is named. One is named only if it's favoured at the end of every dose (in unlimited growth, of the precursor's), among the elements and the incomplete set of compounds, nearly all binary, that were calculated. The face also has to hold over one atom a nm² of each of its foreign elements, even if only in whole ligands, so a solid may be favoured within a window too. Of several, the one that gains most for each of its atoms is named, though another may be more stable. All four functionals put every checked deposition from a halide, a carbonyl or RuO4 too far uphill, by about half of its enthalpy's mean size, so a lack of growth, or etching, may be false even where they agree.", "doubt": "For this halide the functionals may err downhill. rev-vdW-DF2's enthalpy of NiCl2(g) → Ni(s) + Cl2(g) at 25 °C is 0.29 eV, 63% under CCSD(T)'s 0.78 (which uses the metal's measured sublimation), and optB88-vdW's is near it. So their growth, above all by the precursor alone, may be false or begin too cold. Any metal from the precursor by itself grows at this compound face's rates, though it would soon cover the face, so such growth may be false. In rev-vdW-DF2 NiCl2's dose is over 10,000 times its vapour pressure at 50 to 275 °C, so it would probably just condense there. The model doesn't let it, so any growth there may be false. In rev-vdW-DF2 at 50 to 400 °C a dose converts or removes nearly all of the main solid in the one layer within reach, so with a deeper reach it might go on. Near or below the simulated amounts of Ni*, DFT's layers rebuild the face or react, so their saturation is unsure, and a real face may go on reacting.", "rev-vdW-DF2": {"outcomes": {"50 to 225 °C": "self-limited growth, off the film's composition; a dose converts or removes nearly all of the main solid within reach, so the amounts may depend on that assumed depth", "250 to 300 °C": "unlimited growth, off the film's composition, with solid NiCl2 favoured; a dose converts or removes nearly all of the main solid within reach, so the amounts may depend on that assumed depth", "325 to 650 °C": "unlimited growth, off the film's composition; a dose converts or removes nearly all of the main solid within reach, so the amounts may depend on that assumed depth"}, "°C": [100, 200, 250, 300, 350, 400], "Ni in a cycle": [26, 28, 31, 40, 53, 58], "Si in a cycle": [41, 52, 56, 62, 80, 110, 120], "Ni from the precursor alone": [0.006, 0.089, 0.76, 3.0, 6.7, 11, 16]}, "r²SCAN+rVV10": {"outcomes": {"50 °C": "self-limited growth; a dose converts or removes nearly all of the main solid within reach, so the amounts may depend on that assumed depth", "75 to 275 °C": "self-limited growth, off the film's composition; a dose converts or removes nearly all of the main solid within reach, so the amounts may depend on that assumed depth", "300 °C": "unlimited growth, off the film's composition, with solid NiCl2 favoured; a dose converts or removes nearly all of the main solid within reach, so the amounts may depend on that assumed depth", "325 to 650 °C": "unlimited growth, off the film's composition; a dose converts or removes nearly all of the main solid within reach, so the amounts may depend on that assumed depth"}, "°C": [100, 200, 250, 300, 350, 400], "Ni in a cycle": [21, 23, 26, 32, 42, 41], "Si in a cycle": [41, 46, 53, 57, 65, 83, 82], "Ni from the precursor alone": [0, 0, 0.024, 0, 0, 0, 0]}, "optB88-vdW": {"outcomes": {"50 to 75 °C": "self-limited growth; a dose converts or removes nearly all of the main solid within reach, so the amounts may depend on that assumed depth", "100 to 225 °C": "self-limited growth, off the film's composition; a dose converts or removes nearly all of the main solid within reach, so the amounts may depend on that assumed depth", "250 to 300 °C": "unlimited growth, off the film's composition, with solid NiCl2 favoured; a dose converts or removes nearly all of the main solid within reach, so the amounts may depend on that assumed depth", "325 to 650 °C": "unlimited growth, off the film's composition; a dose converts or removes nearly all of the main solid within reach, so the amounts may depend on that assumed depth"}, "°C": [100, 200, 250, 300, 350, 400], "Ni in a cycle": [23, 26, 25, 32, 41, 43, 43], "Si in a cycle": [46, 52, 50, 63, 83, 85, 87], "Ni from the precursor alone": [0, 0.016, 0.068, 0.3, 0.74, 2.3]}, "RPBE": {"outcomes": {"50 °C": "self-limited growth, off the film's composition", "75 to 150 °C": "self-limited growth; a dose converts or removes nearly all of the main solid within reach, so the amounts may depend on that assumed depth", "175 to 650 °C": "self-limited growth, off the film's composition; a dose converts or removes nearly all of the main solid within reach, so the amounts may depend on that assumed depth"}, "°C": [100, 200, 250, 300, 350, 400], "Ni in a cycle": [15, 14, 15, 19, 22, 22, 23], "Si in a cycle": [15, 37, 44, 44, 46], "Ni from the precursor alone": [-0.0098, -0.24, 0, 0, 0, 0, 0]}, "rev-vdW-DF2, if every adsorbate crowds every other": {"50 to 150 °C": "no growth of NiSi, with solid NiCl2 favoured", "175 to 225 °C": "unlimited growth, off the film's composition, with solid NiCl2 favoured", "250 to 275 °C": "self-limited growth, off the film's composition; a dose converts or removes nearly all of the main solid within reach, so the amounts may depend on that assumed depth", "300 °C": "unlimited growth, off the film's composition, with solid NiCl2 favoured; a dose converts or removes nearly all of the main solid within reach, so the amounts may depend on that assumed depth", "325 to 650 °C": "unlimited growth, off the film's composition; a dose converts or removes nearly all of the main solid within reach, so the amounts may depend on that assumed depth"}, "rev-vdW-DF2, if a metal atom can join or leave the film with one halogen, as at a kink": {"50 to 225 °C": "self-limited growth, off the film's composition; a dose converts or removes nearly all of the main solid within reach, so the amounts may depend on that assumed depth", "250 to 300 °C": "unlimited growth, off the film's composition, with solid NiCl2 favoured; a dose converts or removes nearly all of the main solid within reach, so the amounts may depend on that assumed depth", "325 to 650 °C": "unlimited growth, off the film's composition; a dose converts or removes nearly all of the main solid within reach, so the amounts may depend on that assumed depth"}}, "one_simulated_cycle": {"about": "Only the largest amounts are given.", "doses": [{"dose": "NiCl2", "gases_given_off_less_taken_up": {"[NiCl2]2(g)": -12, "SiCl4(g)": 9.1, "SiCl2(g)": 5.0, "NiCl2(g)": -0.96, "SiHCl3(g)": 0.49, "Cl2(g)": 0.28}, "left_after_its_purge": {"Ni*": 7.0, "NiCl2*": 3.4, "Cl*": 1.9, "SiCl3*": 0.62}, "change_in_solids": {"Ni3Si(s)": 6.3, "NiSi2(s)": -5.0, "Ni(s)": 0.12, "Ni31Si12(s)": 0.052}}, {"dose": "SiH4", "gases_given_off_less_taken_up": {"H2(g)": 140, "SiH4(g)": -69, "SiH3Cl(g)": 1.3, "SiCl2(g)": 0.78, "SiH2Cl2(g)": 0.11, "HCl(g)": 0.022, "SiHCl3(g)": 0.0067}, "left_after_its_purge": {"Si*": 10, "Cl*": 5.2, "SiCl*": 2.2, "H*": 0.49}, "change_in_solids": {"NiSi2(s)": 31, "Ni3Si(s)": -6.3, "Ni(s)": -0.12, "Ni31Si12(s)": -0.052}}]}, "simulated_window_up_to_400_°C": {"rev-vdW-DF2": "none", "r²SCAN+rVV10": "50 °C", "optB88-vdW": "50 to 75 °C", "rev-vdW-DF2, if every adsorbate crowds every other": "none", "rev-vdW-DF2, if a metal atom can join or leave the film with one halogen, as at a kink": "none", "self-limited growth, without the window's other conditions": {"rev-vdW-DF2": "50 to 225 °C", "r²SCAN+rVV10": "50 to 275 °C", "optB88-vdW": "50 to 225 °C"}}}